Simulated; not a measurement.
{"formula": "C20H20N2O8", "space_group": "P-1", "property": "effective masses", "method": {"name": "r²SCAN+rVV10 without spin–orbit coupling or phonons, as the bare bands' conductivity masses, averaged over each edge's carriers at 300 K", "program": "The DFT code and BoltzTraP2 26.3.1"}, "notes": ["A carrier's mass is the harmonic mean over directions.", "The distance to the next band is the least at one k-point, among the states within 0.1 eV of the edge.", "A density-of-states mass gives the effective density of states at 300 K, and can lie under the conductivity mass where a band isn't parabolic.", "Values are capped at 50 mₑ. A heavier mass is only rough, and the interpolation's noise can make it far too light.", "Coordinates of k are in the reciprocal axes of the conventional cell.", "The remaining notes are on the crystal's structure and ground state.", "In a crystal of molecules, the gap in r²SCAN+rVV10 was typically 35 to 45% narrower than by G₀W₀ in our tests."], "caution": "Some of these results are doubtful; see the notes after them.", "values": {"electron_mass_mₑ": 3.6, "electron_masses_by_direction_mₑ": {"at 11° from [1−10]": 1.7, "at 14° from [11−1]": 5.3, "at 15° from [101]": 14}, "electron_density_of_states_mass_mₑ": 4.3, "effective_density_of_conduction_states_at_300_K_per_cm3": 2.2e+20, "conduction_bottom_at": "zone-boundary point k = (0.5, 0, 0)", "distance_to_the_next_conduction_band_eV": 0.17, "hole_mass_mₑ": 44, "hole_masses_by_direction_mₑ": {"at 10° from [111]": 20, "at 23° from the normal to the bc plane": "over 50", "at 6° from [11−1]": "over 50"}, "hole_density_of_states_mass_mₑ": 20, "effective_density_of_valence_states_at_300_K_per_cm3": 2.2e+21, "valence_top_at": "zone-boundary point k = (0, 0.5, 0.5)", "distance_to_the_next_valence_band_eV": 0.0}, "structure": {"cell": {"a": 5.791, "b": 8.864, "c": 9.453, "alpha": 82.89, "beta": 73.85, "gamma": 78.42}, "sites": [["C", "2i", -0.0133, 0.0699, 0.4437], ["C", "2i", 0.0509, 0.3599, 0.1631], ["C", "2i", 0.1805, 0.1344, 0.891], ["C", "2i", 0.2321, 0.8136, 0.4939], ["C", "2i", 0.2443, 0.7358, 0.3714], ["C", "2i", 0.2879, 0.268, 0.0857], ["C", "2i", 0.3392, 0.1758, 0.9747], ["C", "2i", 0.3655, 0.3216, 0.5081], ["C", "2i", 0.4319, 0.7828, 0.5547], ["C", "2i", 0.451, 0.6321, 0.3134], ["H", "2i", -0.03, 0.0323, 0.3418], ["H", "2i", 0.0999, 0.7364, -0.0128], ["H", "2i", 0.0964, 0.7577, 0.3183], ["H", "2i", 0.1516, 0.1211, 0.4176], ["H", "2i", 0.1945, 0.4711, 0.6733], ["H", "2i", 0.2076, 0.3538, 0.4637], ["H", "2i", 0.4268, 0.8407, 0.6502], ["H", "2i", 0.4395, 0.2808, 0.1273], ["H", "2i", 0.4716, 0.8778, 0.066], ["H", "2i", 0.4722, 0.5663, 0.2203], ["O", "2i", 0.055, 0.8114, 0.0728], ["O", "2i", 0.0591, 0.4325, 0.268], ["O", "2i", 0.1433, 0.6366, 0.8749], ["O", "2i", 0.2741, 0.0521, 0.7877], ["N", "2i", 0.3596, 0.3931, 0.6262]], "relaxed_in": "r²SCAN+rVV10", "starting_structure": "a measured one from the Crystallography Open Database"}, "ground_state": {"method": "r²SCAN+rVV10", "program": "dft", "energy_above_hull_meV_per_atom": 203, "magnetic_order": "none"}, "notes_on_the_results": {"notes": ["Holes, whose edge lies at the zone-boundary point k = (0, 0.5, 0.5): 20.2 mₑ at 10° from [111], 76 at 23° from the normal to the bc plane and 210 at 6° from [11−1], with a harmonic mean of 44.3. Their density-of-states mass, with all bands and valleys, is 19.6 mₑ. At the edge's own wavevector, the next band lies 0.07 eV lower. Among the states within 0.1 eV of the edge, that vertical distance falls to zero.", "HSE06 puts the valence top at zone-boundary point k = (0.5, 0.5, 0.5), so the holes' masses may differ from these.", "The remaining notes are on the crystal's structure and ground state.", "Its volume ends 7% smaller and its cell's b ends 6% shorter than in the measured structure from which it began. The calculation leaves out thermal and zero-point expansion."], "on_the_method": {"known_error": "We have no test on crystals of molecules or on bands as narrow as its electrons' and holes', whose masses depend strongly on the functional, and whose real carriers often hop as small polarons."}}, "run_times": {"this_property": ["r²SCAN+rVV10 single point with band energies, 5 runs (50 atoms, 24 k-points): from 6 s (bands at 21 k-points) to 32 s (bands at 302 k-points) on 16 vCPUs, summing to 1.9 min.", "BoltzTraP2, band interpolation and Boltzmann transport (50 atoms, 10 bands, 347 irreducible k-points): 9 s on 4 vCPUs (AMD EPYC).", "Together these used 31 vCPU-minutes."]}}